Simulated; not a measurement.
{"series": "Capture at the levels of S_O–S_O in β-Ga₂O₃", "what_changes": "the charge", "about": "These values are gathered from the members' own records, and the series may have further members that aren't given here. A pair of members is compared in the methods that have both. The methods disagree on it if two put it in opposite orders, each by more than any stated margin, and it's otherwise too close to tell if one is within that margin. Signs are counted likewise. A percentage is null where the mean size is within the margin. Agreement between methods doesn't show that they're right.", "quantities": [{"quantity": "the level above the valence band, in eV", "methods_and_checks": ["DFT, in supercells of 120 to 224 sites, with the screened hybrid HSE06, r²SCAN with 1/ε∞ of exact exchange (DD-r²SCAN), the middle-range hybrid HISS and plain r²SCAN. Each has its own band edges and its own curves, along the line between the two charges' minima. A small v is a vacancy. HSE06's levels passed their lab check, missing 55 measured ones, mostly in Si, Ge and GaN, by 0.13 eV on average (10% of the gap), while HISS's and r²SCAN's failed it. HSE06's differences within a host missed by 0.14 eV, nearly their own mean size, its only three in oxides were about 0.4 eV too shallow, and no gate oxide or silicon nitride was checked."], "members": [{"member": "(+3/+2)", "note": "It lies on site 1 of O's 3 kinds (3 Ga at a mean 1.91 Å in the crystal) and site 1 of O's 3 kinds (3 Ga at a mean 1.91 Å in the crystal). +3 is never the stable charge. It's outside the gap in r²SCAN.", "HSE06": 0.42, "DD-r²SCAN": 1.03, "HISS": 0.88, "r²SCAN": -0.26}, {"member": "(+2/+1)", "note": "It lies on site 1 of O's 3 kinds (3 Ga at a mean 1.91 Å in the crystal) and site 1 of O's 3 kinds (3 Ga at a mean 1.91 Å in the crystal). +1 is never the stable charge.", "HSE06": 2.44, "DD-r²SCAN": 3.07, "HISS": 3.11, "r²SCAN": 1.47}], "agreement": {"margin": 0.03, "all methods": {"on_each_pair's_order": {"disagree": 0}}, "DD-r²SCAN against HSE06": {"on_each_member's_sign": {"disagree": 0}, "on_each_pair's_order": {"disagree": 0}, "mean_difference": 0.62, "mean_absolute_difference_as_percent_of_the_mean_size": 43.4}, "HISS against HSE06": {"on_each_member's_sign": {"disagree": 0}, "on_each_pair's_order": {"disagree": 0}, "mean_difference": 0.565, "mean_absolute_difference_as_percent_of_the_mean_size": 39.5, "mean_absolute_difference_in_changes_between_members_as_percent_of_their_mean_size": 10.4}, "r²SCAN against HSE06": {"on_each_pair's_order": {"disagree": 0}, "mean_difference": -0.825, "mean_absolute_difference_as_percent_of_the_mean_size": 57.7, "mean_absolute_difference_in_changes_between_members_as_percent_of_their_mean_size": 14.4}}}, {"quantity": "the mean of the two charges' relaxation energies, in eV", "methods_and_checks": ["DFT, in supercells of 120 to 224 sites, with the screened hybrid HSE06, r²SCAN with 1/ε∞ of exact exchange (DD-r²SCAN), the middle-range hybrid HISS and plain r²SCAN. Each has its own band edges and its own curves, along the line between the two charges' minima. A small v is a vacancy. These missed their lab check: 20 in HSE06, mostly in GaN, were too large by 0.17 eV on average (53% of their mean), as an offset and not a factor, though changes within a host were good to 28%."], "members": [{"member": "(+3/+2)", "note": "It lies on site 1 of O's 3 kinds (3 Ga at a mean 1.91 Å in the crystal) and site 1 of O's 3 kinds (3 Ga at a mean 1.91 Å in the crystal). +3 is never the stable charge. r²SCAN's rests on an extended curve.", "HSE06": 0.92, "DD-r²SCAN": 0.99, "HISS": 1.02, "r²SCAN": 0.78}, {"member": "(+2/+1)", "note": "It lies on site 1 of O's 3 kinds (3 Ga at a mean 1.91 Å in the crystal) and site 1 of O's 3 kinds (3 Ga at a mean 1.91 Å in the crystal). +1 is never the stable charge. r²SCAN's rests on an extended curve.", "HSE06": 1.67, "DD-r²SCAN": 1.83, "HISS": 1.91, "r²SCAN": 1.53}], "agreement": {"margin": 0.03, "all methods": {"on_each_member's_sign": {"disagree": 0}, "on_each_pair's_order": {"disagree": 0}}, "DD-r²SCAN against HSE06": {"on_each_member's_sign": {"disagree": 0}, "on_each_pair's_order": {"disagree": 0}, "mean_difference": 0.115, "mean_absolute_difference_as_percent_of_the_mean_size": 8.9, "mean_absolute_difference_in_changes_between_members_as_percent_of_their_mean_size": 12.0}, "HISS against HSE06": {"on_each_member's_sign": {"disagree": 0}, "on_each_pair's_order": {"disagree": 0}, "mean_difference": 0.17, "mean_absolute_difference_as_percent_of_the_mean_size": 13.1, "mean_absolute_difference_in_changes_between_members_as_percent_of_their_mean_size": 18.7}, "r²SCAN against HSE06": {"on_each_member's_sign": {"disagree": 0}, "on_each_pair's_order": {"disagree": 0}, "mean_difference": -0.14, "mean_absolute_difference_as_percent_of_the_mean_size": 10.8, "mean_absolute_difference_in_changes_between_members_as_percent_of_their_mean_size": 0.0}}}, {"quantity": "the classical barrier to capturing an electron, in eV, where the level is in the gap and the curves give one under 2.5", "methods_and_checks": ["DFT, in supercells of 120 to 224 sites, with the screened hybrid HSE06, r²SCAN with 1/ε∞ of exact exchange (DD-r²SCAN), the middle-range hybrid HISS and plain r²SCAN. Each has its own band edges and its own curves, along the line between the two charges' minima. A small v is a vacancy. These missed their lab check: half of 16 in HSE06 were 0.12 to 2.3 eV where the measured activation energy is under 0.09, so a high one doesn't show that the real capture is slow."], "members": [{"member": "(+3/+2)", "note": "It lies on site 1 of O's 3 kinds (3 Ga at a mean 1.91 Å in the crystal) and site 1 of O's 3 kinds (3 Ga at a mean 1.91 Å in the crystal). +3 is never the stable charge."}, {"member": "(+2/+1)", "note": "It lies on site 1 of O's 3 kinds (3 Ga at a mean 1.91 Å in the crystal) and site 1 of O's 3 kinds (3 Ga at a mean 1.91 Å in the crystal). +1 is never the stable charge. HSE06's, DD-r²SCAN's, HISS's and r²SCAN's rest on an extended curve.", "HSE06": 0.0, "DD-r²SCAN": 0.07, "HISS": 0.03, "r²SCAN": 0.0}]}, {"quantity": "the classical barrier to capturing a hole, in eV, where the level is in the gap and the curves give one under 2.5", "methods_and_checks": ["DFT, in supercells of 120 to 224 sites, with the screened hybrid HSE06, r²SCAN with 1/ε∞ of exact exchange (DD-r²SCAN), the middle-range hybrid HISS and plain r²SCAN. Each has its own band edges and its own curves, along the line between the two charges' minima. A small v is a vacancy. These missed their lab check: half of 16 in HSE06 were 0.12 to 2.3 eV where the measured activation energy is under 0.09, so a high one doesn't show that the real capture is slow."], "members": [{"member": "(+3/+2)", "note": "It lies on site 1 of O's 3 kinds (3 Ga at a mean 1.91 Å in the crystal) and site 1 of O's 3 kinds (3 Ga at a mean 1.91 Å in the crystal). +3 is never the stable charge.", "HSE06": 0.06, "DD-r²SCAN": 0.0, "HISS": 0.0}, {"member": "(+2/+1)", "note": "It lies on site 1 of O's 3 kinds (3 Ga at a mean 1.91 Å in the crystal) and site 1 of O's 3 kinds (3 Ga at a mean 1.91 Å in the crystal). +1 is never the stable charge.", "r²SCAN": 0.0}]}]}